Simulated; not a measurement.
{"formula": "ZrC", "space_group": "Fm-3m", "property": "the elastic constants, and the bulk, shear and Young's moduli", "method": {"name": "small strains, starting from the crystal as relaxed in optB86b-vdW", "program": "VASP 6.6.1", "run_in": "optB86b-vdW", "as_run": ["VASP strained the relaxed crystal, in optB86b-vdW."], "in_general": "The cell is strained slightly along each independent direction, its atoms are relaxed, and the elastic constants are read from the stresses, in the ground state's own method and magnetic order. The moduli are Hill's means for a dense polycrystal at 0 K. They say how a perfect crystal gives at first, and nothing of when it yields or breaks. Our DFT code, VASP or ABINIT gives the forces and stresses, and our own scripts fit the constants to them. Outside our DFT code they also relax the atoms, and they correct VASP's stress for its cutoff."}, "notes": ["VASP strained the relaxed crystal, in optB86b-vdW."], "structure": {"cell": {"a": 4.694}, "sites": [["Zr", "4a", 0, 0, 0], ["C", "4b", 0.5, 0.5, 0.5]], "relaxed_in": "optB86b-vdW", "starting_structure": "a measured one from the Crystallography Open Database"}, "values": {"bulk_modulus_in_GPa": 230, "shear_modulus_in_GPa": 167, "Young's_modulus_in_GPa": 404}, "notes_on_the_results": {"notes": ["Elastic constants in GPa (atoms relaxed under strains of about 2%): C₁₁ = 486, C₁₂ = 102, C₄₄ = 153.", "A polycrystal, by Hill's mean: bulk modulus 230 GPa, shear modulus 167 GPa, Young's modulus 404 GPa, Poisson's ratio 0.21."]}, "run_times": {"this_calculation": ["The learned potential PET-OMat, finite-difference Hessian to precondition DFT's relaxation, 2 runs (2 atoms): 1 s each on 4 vCPUs (AMD EPYC).", "VASP, optB86b-vdW relaxation in a fixed cell for the elastic constants, 2 runs (2 atoms, 25×25×25 k-mesh, 1 step): 88 s to 1.8 min each on 16 vCPUs.", "Together these used 52 vCPU-minutes."]}}